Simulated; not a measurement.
{"formula": "SrTiSiO5", "space_group": "C2/c", "property": "point defect", "of": {"defect": "Si on Ti's site"}, "method": {"name": "DD-RSH-CAM supercell at one k-point, with the atoms held where r²SCAN left them after a search in PBEsol, and corrected for its size", "program": "VASP 6.6.1, with our DFT code for the band gap and the permittivities, and pydefect 0.10.1 for the correction"}, "notes": ["Charges from +2 to −2 were calculated, in a supercell of 80 atoms whose images lie 10.0 Å apart. There, at one mean-value k-point, away from Γ, VASP relaxed 16 defect structures with PBEsol, and then, with r²SCAN, the best at each charge that the defect held. A relaxation stops, often at its first step in the second functional, once it is predicted to gain under 4 meV more in the first or 8 meV in the second, and that gain is counted. One that runs out of steps may have up to 50 meV left. The size correction (after Kumagai and Oba) uses a static permittivity of 15 to over 200 by axis.", "VASP then ran DD-RSH-CAM on three of the defect's structures and on the perfect cell, with the atoms held. Those are the states that were stable in r²SCAN or might become so, and the hybrid hasn't tested any other charge. The valence-band top is the perfect cell's highest level, moved by r²SCAN's step from its k-point to the true top, and the gap of 6.1 eV is DD-RSH-CAM's by our DFT code. DD-RSH-CAM's share of exact exchange falls from 100% at short range to 24% at long range, which is the inverse of the crystal's electronic permittivity, and is half way between at 0.3 Å. Where a band edge is made of d levels whose shell isn't full, DD-RSH-CAM's gap can be far too wide: by 1 to 3 eV in the monoxides from MnO to NiO (Liu et al., 2020, J. Phys.: Condens. Matter 32, 015502). In our tests it is 0.7 eV too wide in TiO₂, whose shell is empty, and in LiCoO₂, whose cobalt has no moment, it is 6.5 eV where HSE06 gives 4.2.", "An electron that might trap itself beside it wasn't sought. This Si has no valence electron left to give once the defect's charge is 0, so at +2 the further holes are on the host's atoms. Only the nearest neighbours are listed, so longer bonds may be left out.", "The remaining notes are on the crystal's structure and ground state.", "In a wide-gap oxide of Ti, V, Nb, Ta, Mo or W, the gap in r²SCAN is typically 0 to 15% below the measured edge of absorption, by our tests."], "caution": "Some of these results are doubtful; see the notes after them.", "structure": {"cell": {"a": 6.701, "b": 8.917, "c": 7.115, "beta": 113.64}, "sites": [["Sr", "4e", 0, 0.3314, 0.25], ["Ti", "4a", 0, 0, 0], ["Si", "4e", 0, 0.6858, 0.25], ["O", "4e", 0, 0.0611, 0.25], ["O", "8f", 0.0929, 0.2091, 0.6133], ["O", "8f", 0.1892, 0.4262, 0.9047]], "relaxed_in": "r²SCAN", "starting_structure": "a calculated one from the Alexandria database"}, "values": {"host_band_gap_eV": 6.15, "stable_charges": null, "transition_levels": [{"charges": "+2/+1", "above_valence_band_eV": null, "below_conduction_band_eV": null}, {"charges": "+1/0", "above_valence_band_eV": null, "below_conduction_band_eV": null}]}, "ground_state": {"method": "r²SCAN", "program": "our DFT code", "energy_above_hull_meV_per_atom": 4, "magnetic_order": "none"}, "notes_on_the_results": {"notes": ["The study in r²SCAN has these doubts. At a charge of +1, but for the move of the valence-band top to HSE06's, holes are bound hardly more deeply than in the perfect crystal, if at all, and may lie on the host. So that charge isn't counted. Whether a charge more positive than 0 is stable isn't known, since that turns on an energy that this method can't give. The hybrid ran only on its structures, so a level beside a charge of +1 isn't settled here either.", "As the Fermi level rises through the gap, the defect's charge seems to go from +2 to +1, then 0. (+2/+1) isn't settled, and came out 2.13 eV above the valence-band top and 4.02 eV below the conduction-band bottom. (+1/0) isn't settled, and came out 2.22 eV above the valence-band top and 3.93 eV below the conduction-band bottom. No negative state was found to be stable in the gap.", "Counting from the valence-band top, the study from r²SCAN's energies, in HSE06's gap of 4.5 eV, has (+2/+1) at 0.88 eV; (+1/0) at 1.10 eV. That puts (+2/+1) 3.64 eV and (+1/0) 3.43 eV below HSE06's conduction-band bottom. Not all of that study's levels are settled.", "At a charge of 0, it has 6 O at 1.72 to 1.90 Å, where Ti had 6 O at 1.86 to 2.03 Å. At a charge of +1, with one unpaired electron and 72% of the atoms' spin on one O, it has 6 O at 1.67 to 1.91 Å, where Ti had 6 O at 1.86 to 2.03 Å. At a charge of +2, it has 5 O at 1.61 to 1.87 Å, where Ti had 6 O at 1.86 to 2.03 Å (of which 1 O is now 2.28 Å away), and lies 0.4 Å off the site, and one O atom has moved 0.9 Å off its site, and two O have formed a bond of 1.52 Å.", "At a charge of +2, DD-RSH-CAM leaves a force of 1.7 eV/Å, net of any in the perfect cell, on an atom, so that state might gain up to some tenths of an eV by relaxing."], "on_the_method": {"known_error": "This sort of defect wasn't checked systematically, but donors' levels deeper than 0.1 eV were 0.4 eV from measured ones on average, and anion vacancies' 0.2 eV."}}, "run_times": {"this_property": ["Our DFT code, r²SCAN DFPT permittivity and Born charges with their ground state (16 atoms, 48 k-points, further k-points of its own for the field's response): 12 s on 16 vCPUs (AMD EPYC).", "Our DFT code, RPA@r²SCAN dielectric matrix at one q-point with its ground state (16 atoms, 3 k-points, 812 empty bands, 150 eV screening cutoff): 13 s on 16 vCPUs (AMD EPYC).", "Our DFT code, DD-RSH-CAM single point (16 atoms, 30 k-points): 26 s on 16 vCPUs (AMD EPYC).", "Our DFT code, DD-RSH-CAM's screened stand-in single point with band energies (16 atoms, 30 k-points, bands at 5 k-points): 56 s on 16 vCPUs (AMD EPYC).", "Our DFT code, r²SCAN single point (16 atoms, 48 k-points): 9 s on 4 vCPUs (AMD EPYC).", "Our DFT code, HSE06 single point with band energies (16 atoms, 30 k-points, bands at 5 k-points): 71 s on 16 vCPUs (AMD EPYC).", "Our DFT code, r²SCAN single point with band energies (16 atoms, 120 k-points, bands at 4 k-points): 14 s on 4 vCPUs (AMD EPYC).", "Our DFT code, r²SCAN DFPT Γ-point phonons, permittivity and Born charges with their ground state (16 atoms, 48 k-points, further k-points of its own for the field's response): 31 s on 16 vCPUs (AMD EPYC).", "Our DFT code, r²SCAN DFPT Γ-point phonons with their ground state (16 atoms, 192 k-points): 63 s on 16 vCPUs (AMD EPYC).", "pydefect, finite-size charge corrections, 17 runs: 3 to 4 s each on 4 vCPUs (Intel Xeon), summing to 54 s.", "Its runs, timed or not, include those on the perfect crystal, and the semilocal search for the defect's structures."]}}